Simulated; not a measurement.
{"formula": "ZrSe2", "space_group": "P2_1/m", "property": "lattice thermal conductivity", "of": {"temperature_K": 600}, "method": {"name": "the phonons' Boltzmann equation with three-phonon, four-phonon and isotope scattering, and wave-like tunnelling between branches, on forces from r²SCAN", "program": "The DFT code, phono3py 4.13 and FourPhonon 1.3, with our own scripts for the force constants", "known_error": "In our test of r²SCAN near 300 K on 44 crystals that are bonded in three dimensions, it lay typically 13% above single crystals' measured values and 50% above polycrystals', and one in ten was off by a factor of 2."}, "notes": ["The conductivity is a mean over directions, for the perfect lattice as it is at 0 K, whether or not that survives to this temperature.", "The force constants were fitted to the forces in 244 randomly displaced supercells, with Born charges found by perturbation theory with r²SCAN.", "The strongest bonds set the cubic forces' share, which says little of a loosely held atom.", "The carriers' medians are weighted by the heat that each mode carries, and that of the free path needn't be the product of the other two. These medians follow whichever modes still carry the heat, so more scattering can raise them.", "Branches are counted from the lowest at each wavevector.", "The phonons' mesh has 1,989 wavevectors, and a listed mode's share of the heat is that of all its equivalent wavevectors together. The modes nearest Γ also stand for the longer waves that the mesh misses, so their shares, and those of the lowest frequencies, depend on the mesh.", "Tunnelling between branches is in the conductivity, and is left out of the shares of the heat and of the medians.", "An element's sites are numbered in the order in which the structure lists them.", "Wavevectors q are in the reciprocal axes of the conventional cell."], "values": {"conductivity_W_per_m_K": 2.6, "conductivity_by_axis_W_per_m_K": {"a": 1.8, "b": 2.9, "c": 3.3}, "principal_conductivities_W_per_m_K": [1.8, 2.9, 3.3], "isotopically_pure_conductivity_W_per_m_K": 2.7, "conductivity_in_100_nm_grains_W_per_m_K": 2.0, "conductivity_by_axis_within_one_100_nm_grain_W_per_m_K": {"a": 1.4, "b": 2.2, "c": 2.5}, "frequency_below_which_heat_is_carried_in_100_nm_grains_cm-1": {"50%": 63, "90%": 153}, "percent_of_heat_by_the_lowest_three_branches_in_100_nm_grains": 68, "lattice_thermal_diffusivity_mm2_per_s": 1.5, "isochoric_heat_capacity_MJ_per_m3_K": 1.73, "heat_carriers": {"median_free_path_nm": 15, "median_speed_km_per_s": 2.3, "median_lifetime_ps": 6.1, "percent_of_heat_capacity_that_carries_half_the_heat": 1.6}, "frequency_below_which_heat_is_carried_cm-1": {"50%": 54, "90%": 139}, "percent_of_heat_by_frequency_cm-1": {"0 to 20": 10, "20 to 40": 26, "40 to 60": 22, "60 to 80": 16, "80 to 100": 10, "100 to 120": 4, "120 to 140": 2, "140 to 160": 4, "160 to 180": 2, "over 180": 4}, "percent_of_heat_by_branch": {"1": 19, "2": 30, "3": 27, "4": 6, "5": 5, "6": 2, "7 to 18": 11}, "modes_that_carry_the_most_heat": [{"branch": 3, "at": "q = (0, 0, 1/9)", "equivalent_wavevectors": 2, "frequency_cm-1": 28, "speed_km_per_s": 5.0, "lifetime_ps": 48, "percent_of_heat": 2.8}, {"branch": 3, "at": "q = (0, 1/17, 0)", "equivalent_wavevectors": 2, "frequency_cm-1": 20, "speed_km_per_s": 4.1, "lifetime_ps": 64, "percent_of_heat": 2.3}, {"branch": 2, "at": "q = (0, 1/17, 1/9)", "equivalent_wavevectors": 4, "frequency_cm-1": 21, "speed_km_per_s": 2.8, "lifetime_ps": 57, "percent_of_heat": 1.7}, {"branch": 3, "at": "q = (0, 1/17, 1/9)", "equivalent_wavevectors": 4, "frequency_cm-1": 32, "speed_km_per_s": 4.4, "lifetime_ps": 22, "percent_of_heat": 1.6}, {"branch": 2, "at": "q = (0, 1/17, 0)", "equivalent_wavevectors": 2, "frequency_cm-1": 14, "speed_km_per_s": 2.9, "lifetime_ps": 95, "percent_of_heat": 1.6}, {"branch": 2, "at": "q = (1/13, 0, 0)", "equivalent_wavevectors": 2, "frequency_cm-1": 14, "speed_km_per_s": 2.8, "lifetime_ps": 99, "percent_of_heat": 1.5}, {"branch": 2, "at": "q = (1/13, 1/17, −1/9)", "equivalent_wavevectors": 4, "frequency_cm-1": 23, "speed_km_per_s": 2.8, "lifetime_ps": 45, "percent_of_heat": 1.3}, {"branch": 2, "at": "q = (0, 0, 1/9)", "equivalent_wavevectors": 2, "frequency_cm-1": 13, "speed_km_per_s": 2.4, "lifetime_ps": 89, "percent_of_heat": 1.1}], "heat_capacity_weighted_anharmonic_linewidth_percent_of_frequency": 2.7, "cubic_forces_at_classical_thermal_displacements_percent_of_harmonic": 23, "four_phonon_percent_of_heat_carrying_phonons_scattering": 9, "tunnelling_percent_of_conductivity": 6}, "structure": {"cell": {"a": 5.414, "b": 3.97, "c": 6.935, "beta": 107.93}, "sites": [["Zr", "2e", 0.1346, 0.25, 0.2737], ["Se", "2e", 0.7232, 0.25, 0.4308], ["Se", "2e", 0.7281, 0.25, 0.9352]], "relaxed_in": "r²SCAN", "starting_structure": "a calculated one from the Alexandria database"}, "ground_state": {"method": "r²SCAN", "program": "dft", "energy_above_hull_meV_per_atom": 72, "magnetic_order": "none"}, "notes_on_the_results": {"notes": ["The direction of the lowest principal value lies 9° from a.", "The conductivity would be 10% higher without four-phonon scattering, and 2% lower in the relaxation-time approximation.", "Our own correction for the longest sound waves, which phono3py's mesh samples poorly, gives 9% of the conductivity.", "The grains' walls are taken to scatter every phonon. The conductivity in grains includes 0.15 W/(m K) of tunnelling, which was calculated again with the walls' scattering added to the modes' widths. The values by axis within one grain include tunnelling.", "Tunnelling isn't calculated again for the mean values without four-phonon scattering and with one isotope of each element, but is held at 0.15 W/(m K).", "By the fitted force constants, the lowest optical mode at Γ is 90 cm⁻¹, moving the atoms mostly along b, with 52% of its kinetic energy on Zr and 48% on Se (28% on Se1 and 20% on Se2); and the lowest mode of the waves that double the cell, at q = (0, 0, 1/2), is 49 cm⁻¹, moving the atoms mostly along b, with 65% of its kinetic energy on Se (51% on Se1 and 13% on Se2) and 35% on Zr. A mode can be low because its atoms are heavy, so these shares needn't show which atom is held most loosely.", "A separate calculation of its harmonic spectrum, by frozen waves, found no imaginary mode at its own wavevectors.", "The remaining notes are on the crystal's structure and ground state.", "The crystal lies 72 meV per atom above another structure of this formula, one from the Materials Project in space group P-3m1.", "At its size, the gap in r²SCAN is typically 20 to 40% too narrow, by our tests, and can be under half the real one."]}, "run_times": {"this_property": ["Drawing of randomly displaced supercells: 1 s on 4 vCPUs (Intel Xeon).", "r²SCAN single point, 232 runs: from 9 s (18 atoms, 12 k-points) to 40 s (24 atoms, 18 k-points) on 4 vCPUs (AMD EPYC), summing to 84 min.", "r²SCAN single point, 16 runs: from 9 s (30 atoms, 15 k-points) to 20 s (30 atoms, 36 k-points) on 16 vCPUs (AMD EPYC), summing to 3.5 min.", "r²SCAN DFPT permittivity and Born charges with their ground state (6 atoms, 168 k-points, 672-point k-mesh for the density and further k-points of its own for the field's response): 64 s on 16 vCPUs (AMD EPYC).", "phono3py and FourPhonon, phonon Boltzmann transport with three-phonon scattering and randomly sampled four-phonon processes, after a fit of force constants to given forces (6 atoms, 1,989 three-phonon q-points): 5.0 min on 16 vCPUs (AMD EPYC).", "Together these used 8.1 vCPU-hours."]}}